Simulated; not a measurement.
{"material": "amorphous GaInO₃ on SiGe₃", "family": "amorphous insulators on silicon, germanium and other cubic channels", "design": {"channel": "SiGe3", "host": "Ga", "guest": "In", "share": 0.5, "nitrogen": 0}, "what": "one cell of amorphous GaInO₃", "formula": "Ga24In24O72", "method": "Quenched from the melt with the learned potential PET-MAD, which also gave the vibrations, and relaxed with its cell in r²SCAN (our DFT code). The gap with vibrations is from one snapshot, so its difference from the gap at rest is noisy. A gap is at Γ. It passes over one filled level for every 20 anions, and up to as many empty ones that are spread over fewer than ten atoms. The optical permittivity is from r²SCAN in VASP.", "check_against_measurements": {"summary": "This method failed its check, against internal photoemission from one group on 12 channels and photoemission from seven groups on silicon. Between channels, a change in the insulator's conduction edge over the channel's valence edge was 0.68 eV off (root mean square), where 0.5 was allowed and predicting no change gives 0.70. A change of insulator was 0.69 eV off for electrons, against 0.64, and 0.87 for holes, against 0.92. Without silica, both were about twice as far off as predicting no change. Against internal photoemission, the conduction edges of insulators other than silica lay 0.5 eV too low on silicon, on average, and 0.5 eV too high on germanium. Barriers for holes were 0.7 eV too high on average, and Al₂O₃'s and HfO₂'s on silicon 0.9 to 2.3 eV too high. Nine of the alloy channels weren't compared, SiGe among them. The channel's gap, which the barrier for electrons subtracts, is unchecked, as are the density, the permittivity and the bonds.", "properties": {}}, "caveats": ["By our own rule, a cell is partly crystallised if its cations' strongest Bragg peak is over half a perfect crystal's. Glassy ones have 0.15 to 0.4 of it, and some lie between.", "The hybrid's gaps of these glasses can miss those of real films by about 2 eV either way. Silica's is 9.9 eV against a measured 8.9 (Afanas'ev and Stesmans, 2000)."], "quench_ps": 14.1, "partly_crystallised": false, "density_g_cm3": 5.892, "optical_permittivity_zz": 3.981, "gap_ev": {"r2scan": 1.715, "hse06": 2.745, "dielectric_dependent_pbe0": 3.482, "dielectric_dependent_pbe0_with_vibrations": 3.256}, "cations": {"Ga": {"anions_around": 4.708, "median_bond_angstrom": 1.903}, "In": {"anions_around": 5.375, "median_bond_angstrom": 2.157}}, "largest_force_left_ev_angstrom": 0.049, "structure_from_learned_potential": {"lattice_angstrom": [[11.663, 0.0, 0.0], [0.0, 11.663, 0.0], [0.0, 0.0, 11.663]], "sites_fractional": [["O", 0.8591, 0.4272, 0.0959], ["O", 0.0696, 0.5014, 0.2741], ["O", 0.5998, 0.1537, 0.5777], ["O", 0.0048, 0.0059, 0.7952], ["O", 0.814, 0.7918, 0.8316], ["O", 0.0383, 0.272, 0.1752], ["O", 0.4548, 0.978, 0.6817], ["In", 0.078, 0.4595, 0.4469], ["In", 0.6764, 0.6961, 0.1607], ["O", 0.1543, 0.6697, 0.4608], ["O", 0.7505, 0.6106, 0.6671], ["O", 0.1402, 0.1004, 0.6056], ["O", 0.219, 0.4767, 0.7118], ["O", 0.5259, 0.5778, 0.7709], ["Ga", 0.3095, 0.7134, 0.5127], ["O", 0.9637, 0.7628, 0.6613], ["In", 0.7389, 0.1965, 0.4592], ["Ga", 0.2244, 0.1958, 0.3957], ["In", 0.8618, 0.962, 0.4889], ["In", 0.0887, 0.3764, 0.7901], ["O", 0.4875, 0.471, 0.3138], ["In", 0.4443, 0.0743, 0.5343], ["In", 0.436, 0.4829, 0.1293], ["Ga", 0.7827, 0.6605, 0.4047], ["In", 0.6064, 0.9139, 0.3283], ["In", 0.9038, 0.8095, 0.984], ["Ga", 0.6043, 0.1876, 0.9383], ["O", 0.0146, 0.3757, 0.587], ["O", 0.5867, 0.8696, 0.161], ["Ga", 0.6761, 0.1955, 0.1727], ["Ga", 0.6973, 0.4439, 0.0454], ["Ga", 0.939, 0.2802, 0.0459], ["O", 0.8316, 0.1826, 0.1649], ["O", 0.6687, 0.5163, 0.184], ["In", 0.4537, 0.7806, 0.0321], ["In", 0.679, 0.4143, 0.3286], ["Ga", 0.7961, 0.7823, 0.6664], ["O", 0.2589, 0.4427, 0.4752], ["O", 0.9362, 0.584, 0.4779], ["O", 0.8952, 0.132, 0.5219], ["In", 0.3358, 0.3692, 0.625], ["O", 0.3299, 0.7048, 0.6675], ["Ga", 0.1579, 0.9577, 0.5391], ["O", 0.2829, 0.286, 0.2805], ["O", 0.7837, 0.9463, 0.6491], ["Ga", 0.0068, 0.7273, 0.5138], ["O", 0.2165, 0.2386, 0.8188], ["O", 0.7008, 0.0811, 0.8562], ["O", 0.5199, 0.9332, 0.9203], ["In", 0.1661, 0.8368, 0.0552], ["Ga", 0.0753, 0.9544, 0.2896], ["O", 0.163, 0.8746, 0.6759], ["Ga", 0.3829, 0.0196, 0.947], ["Ga", 0.3424, 0.4153, 0.3475], ["O", 0.7267, 0.0215, 0.3871], ["O", 0.8335, 0.6848, 0.2579], ["O", 0.626, 0.784, 0.699], ["O", 0.6244, 0.2444, 0.3139], ["In", 0.6752, 0.6725, 0.8401], ["O", 0.7519, 0.3328, 0.5949], ["O", 0.3342, 0.2141, 0.5167], ["Ga", 0.3171, 0.9072, 0.3469], ["In", 0.192, 0.6628, 0.2767], ["O", 0.6094, 0.0895, 0.0769], ["O", 0.5115, 0.4017, 0.5989], ["O", 0.3148, 0.3695, 0.0446], ["O", 0.9658, 0.506, 0.7644], ["Ga", 0.9524, 0.2264, 0.2996], ["Ga", 0.9133, 0.0428, 0.1216], ["O", 0.0663, 0.7977, 0.9108], ["O", 0.6049, 0.2946, 0.8123], ["O", 0.0616, 0.3988, 0.9786], ["O", 0.45, 0.628, 0.4912], ["O", 0.3298, 0.9162, 0.0604], ["In", 0.8987, 0.4894, 0.9211], ["O", 0.8293, 0.7817, 0.4918], ["O", 0.8035, 0.936, 0.0588], ["Ga", 0.0371, 0.8543, 0.7666], ["O", 0.2025, 0.0389, 0.3735], ["In", 0.3373, 0.5831, 0.7972], ["O", 0.6338, 0.2994, 0.0564], ["O", 0.6321, 0.7499, 0.9943], ["In", 0.5823, 0.582, 0.5968], ["O", 0.2852, 0.5129, 0.2267], ["O", 0.2957, 0.8817, 0.5046], ["O", 0.8422, 0.3218, 0.3656], ["In", 0.8614, 0.4756, 0.6196], ["O", 0.3976, 0.3981, 0.8158], ["In", 0.8788, 0.1333, 0.8412], ["O", 0.3391, 0.7303, 0.9009], ["O", 0.6984, 0.5367, 0.4537], ["Ga", 0.018, 0.2136, 0.5743], ["O", 0.8518, 0.2994, 0.911], ["In", 0.6259, 0.9599, 0.7399], ["O", 0.7183, 0.501, 0.893], ["O", 0.0193, 0.916, 0.1329], ["O", 0.3503, 0.7391, 0.3436], ["O", 0.4781, 0.6596, 0.167], ["O", 0.5365, 0.4974, 0.994], ["O", 0.8656, 0.6433, 0.0248], ["O", 0.9605, 0.0619, 0.2863], ["Ga", 0.5529, 0.4403, 0.8491], ["Ga", 0.6135, 0.2929, 0.6548], ["In", 0.3287, 0.8614, 0.7483], ["Ga", 0.647, 0.9429, 0.0296], ["O", 0.0102, 0.2173, 0.7405], ["Ga", 0.1379, 0.1, 0.7736], ["O", 0.0342, 0.8897, 0.4498], ["O", 0.2615, 0.0035, 0.8449], ["In", 0.1671, 0.3869, 0.1439], ["O", 0.9726, 0.1243, 0.999], ["O", 0.452, 0.9904, 0.3718], ["O", 0.4371, 0.1679, 0.9376], ["In", 0.9472, 0.5782, 0.1692], ["Ga", 0.3345, 0.2881, 0.9117], ["O", 0.1061, 0.6776, 0.1246], ["O", 0.0763, 0.252, 0.4156], ["Ga", 0.4843, 0.6464, 0.3344], ["O", 0.6241, 0.7328, 0.348], ["O", 0.1967, 0.8569, 0.253]]}, "structure_after_r2scan": {"lattice_angstrom": [[11.785, -0.22, -0.432], [-0.22, 11.439, -0.167], [-0.432, -0.167, 11.69]], "sites_fractional": [["O", 0.86, 0.4259, 0.0843], ["O", 0.0627, 0.5077, 0.2845], ["O", 0.601, 0.1451, 0.5739], ["O", 0.0228, 0.0035, 0.7976], ["O", 0.8195, 0.7977, 0.8336], ["O", 0.0265, 0.2723, 0.1727], ["O", 0.4597, 0.9841, 0.6831], ["In", 0.0915, 0.4688, 0.4553], ["In", 0.7021, 0.7223, 0.1539], ["O", 0.1693, 0.6668, 0.4719], ["O", 0.7556, 0.6034, 0.6793], ["O", 0.1405, 0.0994, 0.6063], ["O", 0.2221, 0.4796, 0.6977], ["O", 0.5324, 0.579, 0.7701], ["Ga", 0.3297, 0.7191, 0.5124], ["O", 0.9664, 0.7701, 0.6634], ["In", 0.7391, 0.1983, 0.4574], ["Ga", 0.222, 0.1969, 0.3901], ["In", 0.8621, 0.9652, 0.5101], ["In", 0.0939, 0.3859, 0.7838], ["O", 0.4885, 0.4723, 0.3021], ["In", 0.4377, 0.0682, 0.5313], ["In", 0.4261, 0.4856, 0.118], ["Ga", 0.7886, 0.6732, 0.4105], ["In", 0.5991, 0.9164, 0.3237], ["In", 0.9106, 0.8114, 0.9895], ["Ga", 0.5983, 0.1809, 0.9375], ["O", 0.0184, 0.3838, 0.584], ["O", 0.5844, 0.8708, 0.155], ["Ga", 0.6697, 0.1935, 0.1729], ["Ga", 0.6957, 0.4529, 0.0504], ["Ga", 0.9116, 0.259, 0.0492], ["O", 0.8236, 0.1777, 0.1665], ["O", 0.6868, 0.5329, 0.1883], ["In", 0.447, 0.7841, 0.0373], ["In", 0.6804, 0.4215, 0.3247], ["Ga", 0.8036, 0.7671, 0.6737], ["O", 0.2729, 0.4437, 0.4675], ["O", 0.9422, 0.6005, 0.4865], ["O", 0.9041, 0.1377, 0.5006], ["In", 0.3412, 0.368, 0.6215], ["O", 0.36, 0.7154, 0.6668], ["Ga", 0.1659, 0.956, 0.5425], ["O", 0.2796, 0.2768, 0.2732], ["O", 0.801, 0.0038, 0.6774], ["Ga", 0.0372, 0.731, 0.5313], ["O", 0.2182, 0.2476, 0.8082], ["O", 0.6798, 0.0516, 0.88], ["O", 0.4814, 0.9249, 0.9213], ["In", 0.1635, 0.8289, 0.0675], ["Ga", 0.0663, 0.9463, 0.295], ["O", 0.1724, 0.8574, 0.6709], ["Ga", 0.3704, 0.0245, 0.9675], ["Ga", 0.3448, 0.4132, 0.3379], ["O", 0.7257, 0.0195, 0.3971], ["O", 0.8506, 0.705, 0.2759], ["O", 0.6404, 0.7886, 0.6887], ["O", 0.6228, 0.2466, 0.3107], ["In", 0.6808, 0.6763, 0.8459], ["O", 0.753, 0.3297, 0.5959], ["O", 0.3328, 0.21, 0.5173], ["Ga", 0.3118, 0.9069, 0.3437], ["In", 0.1884, 0.6525, 0.2784], ["O", 0.5958, 0.0834, 0.0777], ["O", 0.5175, 0.4006, 0.5999], ["O", 0.3061, 0.3677, 0.0364], ["O", 0.9616, 0.5053, 0.7655], ["Ga", 0.9503, 0.2286, 0.3028], ["Ga", 0.9005, 0.031, 0.1279], ["O", 0.067, 0.7922, 0.9154], ["O", 0.5976, 0.2834, 0.8083], ["O", 0.0617, 0.3974, 0.9661], ["O", 0.4635, 0.6337, 0.4839], ["O", 0.3203, 0.9213, 0.0795], ["In", 0.8907, 0.4564, 0.9079], ["O", 0.795, 0.7975, 0.5138], ["O", 0.7907, 0.9153, 0.0755], ["Ga", 0.0592, 0.8528, 0.7737], ["O", 0.1978, 0.0364, 0.3712], ["In", 0.3472, 0.5872, 0.7887], ["O", 0.6439, 0.2979, 0.0544], ["O", 0.621, 0.7602, 0.9845], ["In", 0.5889, 0.5837, 0.5974], ["O", 0.2762, 0.5057, 0.2201], ["O", 0.3031, 0.8922, 0.5045], ["O", 0.8429, 0.3263, 0.3643], ["In", 0.8641, 0.4801, 0.606], ["O", 0.4004, 0.3978, 0.8088], ["In", 0.8809, 0.1121, 0.821], ["O", 0.3295, 0.7246, 0.9015], ["O", 0.7116, 0.5406, 0.4596], ["Ga", 0.025, 0.2182, 0.5718], ["O", 0.8413, 0.2746, 0.9005], ["In", 0.6335, 0.9689, 0.7183], ["O", 0.7159, 0.4973, 0.8953], ["O", 0.015, 0.909, 0.1311], ["O", 0.3514, 0.7402, 0.3442], ["O", 0.4572, 0.6599, 0.1624], ["O", 0.5375, 0.4889, 0.9953], ["O", 0.8366, 0.6591, 0.0435], ["O", 0.9592, 0.0584, 0.284], ["Ga", 0.5573, 0.4376, 0.8463], ["Ga", 0.617, 0.2886, 0.6527], ["In", 0.346, 0.8682, 0.7639], ["Ga", 0.6407, 0.9424, 0.0116], ["O", 0.0088, 0.2182, 0.7338], ["Ga", 0.1429, 0.1049, 0.7713], ["O", 0.0326, 0.8844, 0.4559], ["O", 0.259, 0.0069, 0.8465], ["In", 0.1573, 0.3814, 0.128], ["O", 0.9455, 0.1032, 0.9987], ["O", 0.4489, 0.9909, 0.365], ["O", 0.4334, 0.1719, 0.9437], ["In", 0.9377, 0.5823, 0.1746], ["Ga", 0.3393, 0.2909, 0.9059], ["O", 0.0957, 0.665, 0.1207], ["O", 0.0821, 0.2576, 0.4164], ["Ga", 0.4874, 0.6508, 0.3259], ["O", 0.6296, 0.7335, 0.3368], ["O", 0.1819, 0.8437, 0.2623]]}, "run_times": ["r²SCAN and HSE06 on the channel's crystal in our DFT code (8 atoms): 227 s on 16 vCPUs (AMD EPYC).", "melt, quench and vibrations of the glass with PET-MAD, 6 runs (120 atoms): 2,327 to 3,367 s each on 4 vCPUs (AMD EPYC).", "r²SCAN relaxation of the glass in our DFT code, 6 runs (120 atoms): 232 to 1,152 s each on 16 vCPUs (Intel Xeon).", "levels of the glass in our DFT code, once with HSE06 and twice with dielectric-dependent PBE0, 6 runs (120 atoms): 432 to 742 s each on 16 vCPUs (AMD EPYC, Intel Xeon).", "melt and quench of the insulator on the channel with PET-MAD, 10 runs (249 atoms): 565 to 1,381 s each on 16 vCPUs (AMD EPYC, Intel Xeon).", "r²SCAN relaxation of the stack in our DFT code, 10 runs (249 atoms): 275 to 1,226 s each on 16 vCPUs (AMD EPYC, Intel Xeon)."]}